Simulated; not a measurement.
{"formula": "LiBaF3", "space_group": "Pm-3m", "property": "the electronic and static permittivities, Born charges and optical vibrations at Γ", "method": {"name": "the dielectric response, starting from the crystal as relaxed in r²SCAN+D4", "program": "our DFT code", "run_in": "r²SCAN+D4", "as_run": ["Our DFT code calculated the response to a field by perturbation theory in r²SCAN, and the vibrations at Γ from displacements in r²SCAN+D4, for the relaxed crystal."], "by_quantity": ["birefringence: r²SCAN, of the electrons alone, at long wavelengths; in size", "electronic permittivity: r²SCAN", "refractive index: r²SCAN, of the electrons alone, at long wavelengths"], "in_general": "Perturbation theory gives the electronic permittivity and, except in most magnets, the Born charges. Where it can't take the ground state's functional, another stands in. Harmonic vibrations give the ions' part. Against measurements, r²SCAN's electronic permittivity was typically 5% off (HSE06's 2%), at worst 31% high or 66% low, and the top frequency 3%. Across 120 crystals, r²SCAN's static permittivity was typically 4% off below 20, and 21% above. Our DFT code gives the electrons' response and force constants. A repeat uses VASP. Our own scripts take slopes where runs give only forces or Berry phases, impose symmetry and sum rules, find the modes, and apply Gonze and Lee's formulas."}, "notes": ["Our DFT code calculated the response to a field by perturbation theory in r²SCAN, and the vibrations at Γ from displacements in r²SCAN+D4, for the relaxed crystal."], "values": {"electronic_permittivity": "2.51 (in r²SCAN)", "static_permittivity": 12.7, "refractive_index": "1.584 (in r²SCAN)", "birefringence": "0 (in r²SCAN)", "lowest_optical_vibration_at_Γ_in_cm⁻¹": 141, "highest_vibration_at_Γ_without_the_longitudinal_shift_in_cm⁻¹": 384, "highest_vibration_at_Γ_with_the_longitudinal_shift_in_cm⁻¹": 504}, "structure": {"cell": {"a": 3.973}, "sites": [["Li", "1a", 0, 0, 0], ["Ba", "1b", 0.5, 0.5, 0.5], ["F", "3d", 0.5, 0, 0]], "relaxed_in": "r²SCAN+D4", "starting_structure": "a calculated one from the Materials Project"}, "notes_on_the_results": {"notes": ["Electronic permittivity ε∞, with the ions held: 2.51. Well below the gap and above the vibrations, the mean gives a refractive index of 1.584.", "Born charges in e, as means over directions: Li +1.05, Ba +2.73, F −1.26 (principal values −1.38, −1.38 and −1.03).", "Static permittivity, with the ions free and the cell held: 12.7. Of the 10.2 that the ions add to the mean, 8.84 comes from the vibration at 141 cm⁻¹ (kinetic energy 66% F and 31% Ba) and 1.23 from that at 384 cm⁻¹ (93% Li). The polar vibrations' mean frequency, weighted by what each adds and taken over inverse squares, is 150 cm⁻¹.", "Optical vibrations at Γ, without the longitudinal shift, in cm⁻¹: 141* (×3), 197 (×3), 326* (×3), 384* (×3). Those marked * are infrared-active. The lowest one's kinetic energy is 66% F and 31% Ba, and the highest one's 93% Li. With the field that a long polar wave brings, the highest frequency in any direction is 504 cm⁻¹, and that vibration's kinetic energy is 67% Li and 30% F."]}, "run_times": {"this_calculation": ["Our DFT code, r²SCAN+D4 finite-difference Γ-point phonons with their ground state (5 atoms, 128 k-points): 8 s on 4 vCPUs (AMD EPYC).", "Our DFT code, r²SCAN DFPT permittivity and Born charges with their ground state (5 atoms, 128 k-points, 128-point k-mesh for the density and further k-points of its own for the field's response): 8 s on 4 vCPUs (AMD EPYC).", "Together these used 64 vCPU-seconds."]}}